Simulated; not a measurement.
{"property": "core-level binding energies and their shifts (XPS)", "surface": "bare Pt(111)", "species": "What this step leaves on the surface.", "step": "Dissociative adsorption, on bare Pt(111): MoO₂Cl₂ dissociates at its bond to O", "equation": "MoO₂Cl₂ → MoOCl₂* + O*", "notation": "A star marks what is bound to the surface.", "molecules": ["MoO₂Cl₂, dichlorodioxomolybdenum"], "structure_from": "r²SCAN+rVV10 in our DFT code relaxed it, after a search with a learned potential. In that functional the step's energy is -0.95 eV, where a negative one is downhill. That doesn't show that the step occurs, and the product may have lower forms.", "series": ["Core levels after a step on several surfaces: MoO₂Cl₂ dissociates at its bond to O, changing the surface", "Core levels after a step on bare Pt(111): MoO₂Cl₂ dissociates at its bond to L, changing which ligand L reacts"], "slab": "The slab was cut from the bulk crystal, with 4 atomic layers. The lowest 2 are held at the bulk's places. Here its cell has 64 Pt, Mo, 2 O and 2 Cl in all, on 1.07 nm², which makes 0.94 of the added species per nm².", "definition": "A binding energy is the energy that takes one electron out of that atom's core shell, with the other electrons relaxed and the nuclei held, as in the main line of an X-ray photoelectron spectrum (XPS). It counts from the Fermi level. For a shift from a gas, the clean face's work function is added. A shift is this line less the other, so that a positive one is a higher binding energy. Its initial-state part is the change in the depth of the shell's Kohn–Sham level without a hole, and its final-state part is the rest, which is negative where the hole is better screened. Satellites, multiplets and vibrations are left out.", "method": "Plane-wave PAW DFT in VASP 6.6.1, in r²SCAN, RPBE and PBEsol, all on that one structure, with a cutoff of 450 eV, real-space projectors, Gaussian smearing of 0.15 eV, a Γ-centred 3×3 mesh, and the Coulomb kernel cut off across the vacuum. The PAW files are Pt, Mo_sv, O and Cl_GW. Each energy is the difference of two self-consistent total energies, with and without the hole (ΔSCF). The hole is spherical and has no spin, and the rest of the core is frozen. The runs have no spin. The electron goes to the Fermi level. Our own classical correction, for a charge and its mirror image with the calculated dipole, takes out the repulsion of the hole's periodic images. Charges are Bader's, from critic2, and count the hole's own. They're only a rough guide to a shift, since a hole makes its atom's basin swell, and the border between two atoms of one element moves easily. So a species' gain of Bader electrons overstates what the hole draws from the slab, most of all where its atom is bonded to the surface. A bond here is a distance within about 0.4 Å of the sum of two covalent radii.", "scale": "The calculation gives only differences, so each functional is made to match one measured line of each element, which no shift depends on: Mo 3d5/2 at 227.9 eV from the Fermi level in molybdenum (as given by the X-Ray Data Booklet); O 1s at 539.9 eV in H2O gas (as given by Ozaki et al., 2016); Cl 2p3/2 at 207.39 eV in HCl gas (as given by Beach, 1985); Pt 4f7/2 at 71.07 eV from the Fermi level in platinum (as given by NIST Technical Note 1289).", "known_errors": "Our lab check was on faces of metals, clean and with atoms or small molecules. r²SCAN missed 19 measured shifts of the substrate's own top atoms by 0.07 eV on average, or 20% of their mean size (RPBE by 0.06 eV and PBEsol by 0.06 eV), and by 0.1 at most, and had the right sign in 15 of the 15 of 0.2 eV or more. It missed 34 binding energies by 0.20 eV on average, or 0.05% (RPBE by 0.26 eV and PBEsol by 0.27 eV), and by 0.7 at most. In a change of those from one species or surface to another it missed by 0.29 eV, or 23% of the changes' mean size. That met our own marks. It had no case like this one, with such a species on this sort of substrate, so these values' errors may be larger. A transition metal's own line in a compound is less sure: r²SCAN missed 6 measured shifts of Ti, Cr, Fe and Co between gases by 0.45 eV on average, or 18% (HSE06 by 0.30 eV). The scale of Mo is set in a metallic crystal, and carries over to other materials less well. On such scales r²SCAN's binding energies of gases were off from measurements by -0.1 to +0.1 eV for Sn, -1.2 to -0.3 eV for Ti, -1.1 to -0.3 eV for Cr, +0.3 to +0.4 eV for Fe and +0.2 to +0.9 eV for Co (at most 0.3%), and no other element was tested. A distance between such a line and another element's has that error too, and shifts between like compounds should be surer. On the molecules by which we chose the PAW files, r²SCAN's shifts differed on average from those of all-electron PySCF, whose whole core relaxes, by 0.17 eV for Mo (3%; 4 molecules; 0.04 eV in the final-state part alone), 0.03 eV for O (2%; 8 molecules; 0.05 eV in the final-state part alone), 0.09 eV for Cl (3%; 7 molecules; 0.03 eV in the final-state part alone) and 0.03 eV for Pt (2%; 3 molecules; 0.05 eV in the final-state part alone). In tests on Al, Cu or Ru, a line moved by 0.02 eV on average and 0.07 at most with the holes twice as far apart, at the same coverage (6 holes, in PBEsol); by 0.01 eV on average and 0.02 at most with a finer k-mesh (6 holes, in PBEsol); by 0.04 eV on average and 0.14 at most with a cutoff of 600 eV and exact projectors (6 holes, in r²SCAN). At the top of a tall species the holes' distance moved one by 0.11 eV. No thicker slab of a metal was tested. No shift of a surface species from a free molecule was checked against measurements, and such a one also has the error of the face's vacuum level. The lines are for this coverage, and include the field of the species in the other cells. In three PBEsol tests outside metals, a quarter of the coverage moved a line by 0.14 to 0.37 eV, or 14 to 27% of the species' change to the vacuum level. A line also depends on its structure: bonds 0.02 Å shorter moved one molecule's Hf 4f by 0.22 eV.", "doubts_on_the_structure": ["The program warned of the electronic state or energy of the lowest product (unconfirmed nonmagnetic state).", "Each line's atom is described by its bonds in the structure that was used."], "substrate": {"about": "Its own lines are of a hole in a supercell of 64 atoms of the bulk crystal, at the slab's calculated lattice. The scales' crystals have lattices of their own, so even a pure metal's line can differ a little from the one that sets its scale.", "binding_energy_eV": {"Pt 4f7/2": {"r²SCAN": 71.06, "RPBE": 71.06, "PBEsol": 71.06}}, "clean_face's_work_function_eV": {"r²SCAN": 5.79, "RPBE": 5.53, "PBEsol": 5.84}, "work_function_with_the_species_in_r²SCAN_eV": 5.82}, "lines": [{"line": "Mo 3d5/2", "atom": "Mo1", "which_is": "Mo in Cl2MoO, bonded to O and 2 Cl, and to 3 Pt of the surface", "atoms_like_it_with_itself": 1, "bond_lengths_ang": {"O": [1.66], "Cl": [2.28, 2.28], "surface Pt": [2.58, 2.61, 3.0]}, "height_over_the_clean_face's_outermost_heavy_atom_ang": 2.3, "binding_energy_eV": {"r²SCAN": 229.57, "RPBE": 229.4, "PBEsol": 229.39}, "shifts": [{"from": "free MoO2Cl2's Mo bonded to 2 O and 2 Cl", "eV": {"r²SCAN": -4.26, "RPBE": -4.22, "PBEsol": -3.92}, "initial-state_part_in_r²SCAN_eV": -0.16, "final-state_part_in_r²SCAN_eV": -4.1}], "in_r²SCAN": {"bader_charge_without_and_with_the_hole_e": [2.0, 1.53], "species'_gain_of_bader_electrons_with_the_hole": 1.25, "correction_for_the_hole's_images_already_included_eV": 0.0}}, {"line": "O 1s", "atom": "O2", "which_is": "O, bonded to 3 Pt of the surface", "atoms_like_it_with_itself": 1, "bond_lengths_ang": {"surface Pt": [2.03, 2.03, 2.03]}, "height_over_the_clean_face's_outermost_heavy_atom_ang": 1.1, "binding_energy_eV": {"r²SCAN": 529.88, "RPBE": 530.04, "PBEsol": 530.26}, "shifts": [{"from": "free MoO2Cl2's O bonded to Mo", "eV": {"r²SCAN": -2.73, "RPBE": -2.68, "PBEsol": -2.36}, "initial-state_part_in_r²SCAN_eV": 0.99, "final-state_part_in_r²SCAN_eV": -3.72}], "in_r²SCAN": {"bader_charge_without_and_with_the_hole_e": [-0.71, -0.6], "species'_gain_of_bader_electrons_with_the_hole": 0.9, "correction_for_the_hole's_images_already_included_eV": 0.0}}, {"line": "Cl 2p3/2", "atom": "Cl3", "which_is": "Cl in Cl2MoO, bonded to Mo", "atoms_like_it_with_itself": 2, "bond_lengths_ang": {"Mo": [2.28]}, "height_over_the_clean_face's_outermost_heavy_atom_ang": 3.0, "binding_energy_eV": {"r²SCAN": 197.89, "RPBE": 197.95, "PBEsol": 197.98}, "shifts": [{"from": "free MoO2Cl2's Cl bonded to Mo", "eV": {"r²SCAN": -2.87, "RPBE": -2.94, "PBEsol": -2.75}, "initial-state_part_in_r²SCAN_eV": -0.02, "final-state_part_in_r²SCAN_eV": -2.85}], "in_r²SCAN": {"bader_charge_without_and_with_the_hole_e": [-0.45, 0.04], "species'_gain_of_bader_electrons_with_the_hole": 0.75, "correction_for_the_hole's_images_already_included_eV": -0.02}}, {"line": "O 1s", "atom": "O4", "which_is": "O in Cl2MoO, bonded to Mo", "atoms_like_it_with_itself": 1, "bond_lengths_ang": {"Mo": [1.66]}, "height_over_the_clean_face's_outermost_heavy_atom_ang": 3.0, "binding_energy_eV": {"r²SCAN": 530.11, "RPBE": 530.13, "PBEsol": 530.26}, "shifts": [{"from": "free MoO2Cl2's O bonded to Mo", "eV": {"r²SCAN": -2.5, "RPBE": -2.59, "PBEsol": -2.37}, "initial-state_part_in_r²SCAN_eV": 0.47, "final-state_part_in_r²SCAN_eV": -2.97}], "in_r²SCAN": {"bader_charge_without_and_with_the_hole_e": [-0.72, -0.54], "species'_gain_of_bader_electrons_with_the_hole": 0.89, "correction_for_the_hole's_images_already_included_eV": -0.01}}, {"line": "Pt 4f7/2", "atom": "Pt5", "which_is": "surface Pt bonded to 9 Pt, and to O of the species", "atoms_like_it_with_itself": 3, "bond_lengths_ang": {"Pt": "2.70 to 2.99", "species O": [2.03]}, "height_over_the_clean_face's_outermost_heavy_atom_ang": 0.1, "binding_energy_eV": {"r²SCAN": 71.29, "RPBE": 71.24, "PBEsol": 71.23}, "shifts": [{"from": "the substrate's own line", "eV": {"r²SCAN": 0.23, "RPBE": 0.18, "PBEsol": 0.17}, "initial-state_part_in_r²SCAN_eV": 0.08, "final-state_part_in_r²SCAN_eV": 0.15}], "in_r²SCAN": {"bader_charge_without_and_with_the_hole_e": [0.2, 0.21], "correction_for_the_hole's_images_already_included_eV": 0.0}}, {"line": "Pt 4f7/2", "atom": "Pt6", "which_is": "surface Pt bonded to 9 Pt, and to Mo of the species", "atoms_like_it_with_itself": 1, "bond_lengths_ang": {"Pt": "2.74 to 2.80", "species Mo": [3.0]}, "height_over_the_clean_face's_outermost_heavy_atom_ang": 0.0, "binding_energy_eV": {"r²SCAN": 70.84, "RPBE": 70.82, "PBEsol": 70.82}, "shifts": [{"from": "the substrate's own line", "eV": {"r²SCAN": -0.22, "RPBE": -0.24, "PBEsol": -0.24}, "initial-state_part_in_r²SCAN_eV": -0.43, "final-state_part_in_r²SCAN_eV": 0.21}], "in_r²SCAN": {"bader_charge_without_and_with_the_hole_e": [-0.12, -0.05], "correction_for_the_hole's_images_already_included_eV": 0.0}}, {"line": "Pt 4f7/2", "atom": "Pt7", "which_is": "surface Pt bonded to 9 Pt, and to Mo of the species", "atoms_like_it_with_itself": 2, "bond_lengths_ang": {"Pt": "2.70 to 2.87", "species Mo": [2.61]}, "height_over_the_clean_face's_outermost_heavy_atom_ang": 0.1, "binding_energy_eV": {"r²SCAN": 71.33, "RPBE": 71.27, "PBEsol": 71.25}, "shifts": [{"from": "the substrate's own line", "eV": {"r²SCAN": 0.27, "RPBE": 0.21, "PBEsol": 0.19}, "initial-state_part_in_r²SCAN_eV": -0.01, "final-state_part_in_r²SCAN_eV": 0.28}], "in_r²SCAN": {"bader_charge_without_and_with_the_hole_e": [-0.17, -0.11], "range_of_the_like_atoms'_initial-state_shifts_from_this_one_eV": [0.0, 0.06], "correction_for_the_hole's_images_already_included_eV": 0.0}}], "agreement_of_the_functionals": {"shifts_whose_sign_they_agree_on": 7, "shifts_whose_sign_they_disagree_on": 0, "their_mean_span": "0.18 eV, or 10% of the shifts' mean size"}, "clean_face's_top_atoms'_binding_energies_in_r²SCAN_eV": ["Pt bonded to 9 Pt, 0.0 Å deep: 70.72", "Pt bonded to 12 Pt, 2.3 Å deep: 71.01"], "structure": {"about": "In Å, with z along the outward normal. The atoms with lines are numbered, and the rest of the species and the slab's nearest atoms follow.", "cell_ang": [[11.102, 0.0, 0.0], [-5.551, 9.615, 0.0], [0.0, 0.0, 20.0]], "atoms": ["Mo1 0.00 0.00 0.00", "O2 3.09 -4.66 -1.13", "Cl3 1.92 -0.97 0.76", "O4 -1.30 -0.74 0.73", "Pt5 1.61 -3.79 -2.21", "Pt6 1.74 0.97 -2.25", "Pt7 0.30 -1.43 -2.16", "Cl 0.20 2.13 0.78", "Pt 3.10 -6.38 -2.21", "Pt 4.58 -3.80 -2.21", "Pt -1.06 0.92 -2.16", "Pt 0.36 -3.04 -4.49", "Pt -1.10 -3.86 -2.26", "Pt 3.10 3.35 -2.27", "Pt 4.48 0.96 -2.27", "Pt 0.36 3.35 -2.27", "Pt 3.11 -1.42 -2.27", "Pt -2.48 -1.47 -2.26", "Pt 3.10 1.75 -4.56", "Pt 1.71 -0.65 -4.54", "Pt 0.32 1.75 -4.54", "Pt 0.29 -6.28 -2.29", "Pt -1.06 -0.65 -4.54", "Pt 1.73 -5.45 -4.54", "Pt 3.11 -3.05 -4.53"]}, "run_times": ["the ground state of a slab in VASP, in PBEsol and then RPBE and then r²SCAN (69 atoms): 1,232 s on 16 vCPUs (Intel Xeon).", "a core hole of a slab in VASP, in PBEsol and then RPBE and then r²SCAN, 7 runs (69 atoms): 1,737 to 2,948 s each on 16 vCPUs (AMD EPYC, Intel Xeon)."]}